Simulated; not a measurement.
{"formula": "MgPtZn3", "space_group": "Cmcm", "property": "orbital make-up of the electronic states", "method": {"name": "r²SCAN, with Löwdin's projections of the states", "program": "our DFT code", "known_error": "In our tests on 61 crystals, our DFT code and VASP agreed within 0.05 eV on a centre and 1 point on a share nine times in ten, but another choice of orbitals often changes a share by 10 to 60% of itself, and typically moves a centre by 0.1 eV, or by 0.3 for an early metal's d and 0.7 for a metal's p."}, "notes": ["Our DFT code projects the states on free atoms' orbitals, made orthogonal by Löwdin's method, and our own script averages over energy, so counts and shares are approximate.", "A shell's centre is the mean energy of the middle 80% of its filled states, over all its element's atoms, and its marks are the means around their 10% and 90% points. Its count includes its share of the bonds, so a formally empty shell has one too.", "In our tests against measurement (in arXiv:1505.05245 and arXiv:2007.11150), r²SCAN put the d states of Zn and Cd 1.6 to 3.2 eV too high.", "Energies are from the Fermi level, and states are counted down to −12 eV, or −17 for Zn 3d. A shell may have gaps between its marks, so its centre is a mean and needn't be a level. Weight in a distant band can pull a mark far out, and the centre too.", "Densities of states are of both spins, and are converged to about 5%, except beside narrow peaks and in dips. Those at the Fermi level are averaged over about 0.1 eV, so beside a steep edge they take in its tail.", "These states are calculated without spin–orbit coupling, which would split Pt 5d."], "caution": "Some of these results are doubtful; see the notes after them.", "structure": {"cell": {"a": 5.205, "b": 12.855, "c": 4.837}, "sites": [["Mg", "4c", 0, 0.4045, 0.25], ["Pt", "4c", 0, 0.8273, 0.25], ["Zn", "4a", 0, 0, 0], ["Zn", "8g", 0.2449, 0.1605, 0.25]], "relaxed_in": "r²SCAN", "starting_structure": "a calculated one from the Alexandria database"}, "values": {"filled_shells": {"Pt 5d": {"electrons_per_atom": 9.4, "centre_eV": -3.65, "lower_mark_eV": -5.8, "upper_mark_eV": -2.2}, "Zn 3d": {"electrons_per_atom": 10.0, "centre_eV": -7.65, "lower_mark_eV": -8.3, "upper_mark_eV": -7.1}}, "states_at_the_fermi_level_per_eV_per_atom": 0.29, "mean_states_per_eV_per_atom_in_ranges_from_the_fermi_level": {"−1.5 to 0 eV": 0.33, "−0.3 to 0 eV": 0.3, "0 to 0.3 eV": 0.29, "0 to 1.5 eV": 0.26}, "shares_at_the_fermi_level_percent": {"Pt 5d": 11, "Zn 3d": 1, "the rest": 87}, "states_at_the_fermi_level_per_eV_per_atom_of_its_element": {"Pt 5d": 0.16, "Zn 3d": 0.007}}, "ground_state": {"method": "r²SCAN", "program": "our DFT code", "energy_above_hull_meV_per_atom": 105, "magnetic_order": "none"}, "notes_on_the_results": {"notes": ["Within 1.5 eV of the Fermi level the density of states, per eV and atom and averaged over about 0.1 eV, is highest (0.39) at the lower end of that range. Within 1.5 eV of the Fermi level it is lowest (0.16) at the upper end of that range.", "The rest of the states lies in shells that aren't named, such as most elements' outer s, or in no orbital, as between the atoms. At the Fermi level it is so large that the named shells are a poor description. Most metals' empty p shells aren't projected on, so their neighbours' counts and shares take in part of that weight."]}, "run_times": {"this_property": ["Our DFT code, r²SCAN single point with density of states (10 atoms, 8×8×8 k-mesh, 14×14×14 k-mesh for the density of states): 47 s on 16 vCPUs (Intel Xeon)."]}}